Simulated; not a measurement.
{"subject": "Diffusion of H along the Σ13 (431)[-111] symmetric tilt boundary of Cu (fcc)", "series": ["Solutes and the host's own atoms diffusing along the Σ13 (431)[-111] symmetric tilt boundary of Cu (fcc), in which the moving element changes", "Diffusion of H along grain boundaries of Cu (fcc), in which the boundary changes", "Diffusion of H along the Σ13 (431)[-111] symmetric tilt boundary of metals, in which the host changes"], "method": "Plane-wave PAW r²SCAN, at a cutoff of 510 eV, with no spin–orbit coupling, zero-point energy, tunnelling or entropy. The periodic cell has 204 sites and one defect, 9.8 Å from its images. Its size is fixed, as are the atoms at its second boundary, 12.2 Å away. The perfect crystal's cell has 108 sites, and meshes that are about as dense. A learned potential proposed the defect's forms and the hops between them, some of several atoms at once, within about 4.5 Å of the boundary. An optimiser of ours then relaxed on r²SCAN's forces the forms that might be lowest, and the forms and saddles of the lowest routes, aiming at 0.03 eV/Å, on 4 k-points and with a Gaussian smearing of 0.25 eV. Those runs had no spin. Hops in which atoms pass from site to site in a ring round the cell were left out. Each relaxed hop was traced from end to end, in steps that move no atom by more than about 0.7 Å, so a short one may have no points but its ends and its top. No frequencies were calculated. Each energy is a single point on 25 k-points, with a search for lower electronic states, extrapolated from a smearing of 0.15 eV. There the program solves a few k-points and interpolates to the rest, and the search's trials take a coarser mesh. The other methods are such single points on r²SCAN's deciding structures, on 25 k-points, scaled to their own volume of Cu: PBEsol (480 eV, lengths × 0.9964) and RPBE (480 eV, lengths × 1.0269). Lengths, charges and moments are r²SCAN's. A route is a chain of hops that carries H on without end, at least partly along the named direction, and its migration barrier is its highest point over that defect's lowest form. Each activation energy counts from the lowest state in its own cell, so where the boundary binds the mover it can have a higher one than the crystal and still carry more. An activation energy adds the cost of forming that defect from the lowest state of H in the same cell, with the host's atoms taken from or given to the perfect crystal. H was made to travel only as an interstitial.", "known_errors": "In random cases without a gap, a second search, twice as hard and on another potential, changed the easiest direction's value by 0.03 eV on average (2% of the mean value), and by over 0.1 eV in 4 of 32, and the other direction's by 0.02 eV on average (1% of the mean value), and by over 0.1 eV in 3 of 32. In tests, mostly of metals' grain boundaries, a new search in a cell of about twice the area changed the easiest direction's value by 0.15 eV on average (8% of the mean value), and by over 0.1 eV in 7 of 12, and the other direction's by 0.13 eV on average (6% of the mean value), and by over 0.1 eV in 3 of 11. One ordered boundary or interface at 0 K isn't a real one, which is more disordered and has many routes.", "lab_check": "This sort missed its lab check, of activation energies in metals. Differences between guests in one metal were off by 0.41 eV, or 148% of their measured size. Differences between metals' self-diffusion were off by 0.50 eV, or 54% of their measured size. Most guests' measurements are of the triple product, which includes segregation, and were compared with the route's top over the guest in the perfect crystal. The median of three of our higher-energy boundaries stood for a polycrystal. Each was taken in its easiest direction, though a real polycrystal needs the harder ones too.", "clean_boundary": {"method": "r²SCAN", "crystal": "fcc", "sigma": 13, "disorientation_deg": 27.8, "energy_J_m2": 0.94, "excess_volume_A": 0.28, "work_of_separation_J_m2": 2.81, "roomiest_hole_radius_A": 1.92, "roomiest_hole_radius_in_the_bulk_A": 1.79, "repeat_in_coincidence_cells": 1, "found_by": "A search of 692 trials on interatomic potentials, ranked by the learned PET-MAD, varied the grains' slide, the boundary's number of atoms and its repeat, at the crystal's composition. r²SCAN relaxed the lowest candidates, and this is the lowest of those that ended soundly, or the simplest that ties with it. Another form lies within 3% of its energy."}, "in_the_perfect_crystal": [{"defect": "H on a site", "searched": {"PET-MAD": {"starts": 5, "forms": 1}, "r²SCAN": {"forms": 1}}, "forms": [{"form": "A", "H": {"neighbours_A": {"Cu": [1.69, 1.69, 1.69]}, "next_atom_beyond_those_A": 2.79, "Voronoi_volume_A3": 10.0, "from_the_nearest_Cu_site_A": 1.2, "Bader_charge_e": -0.24}, "over_the_lowest_form_eV": {"r²SCAN": 0.0}}], "lowest_form_over_the_lowest_state_of_H_here_eV": {"r²SCAN": 0.96, "PBEsol": 1.08, "RPBE": 0.84}}, {"defect": "H as an interstitial", "searched": {"PET-MAD": {"starts": 23, "forms": 2, "paths": 8}, "r²SCAN": {"forms": 2, "paths": 1}}, "forms": [{"form": "A", "H": {"neighbours_A": {"Cu": [1.83, 1.83, 1.83, 1.83, 1.83, 1.83]}, "next_atom_beyond_those_A": 3.11, "Voronoi_volume_A3": 6.1, "Bader_charge_e": -0.28}, "over_the_lowest_form_eV": {"r²SCAN": 0.0}}, {"form": "B", "H": {"neighbours_A": {"Cu": [1.64, 1.64, 1.64, 1.64]}, "next_atom_beyond_those_A": 2.98, "Voronoi_volume_A3": 7.0, "Bader_charge_e": -0.3}, "over_the_lowest_form_eV": {"r²SCAN": 0.21}}], "lowest_form_over_the_lowest_state_of_H_here_eV": {"r²SCAN": 0.0, "PBEsol": 0.0, "RPBE": 0.0}, "main_hops": [{"hop": 1, "between_forms": ["A", "B"], "atoms_that_move_A": [["H", 1.54]], "H_at_the_top": {"neighbours_A": {"Cu": [1.59, 1.59, 1.59]}, "next_atom_beyond_those_A": 2.13, "Voronoi_volume_A3": 6.9, "Bader_charge_e": -0.27}, "top_over_its_two_ends_eV": {"r²SCAN": [0.36, 0.15]}, "top_over_the_lowest_form_eV": {"r²SCAN": 0.36}}], "lowest_route_in_any_direction": {"hops_in_a_repeat": 2, "repeat_A": 2.53, "highest_hop": 1, "migration_barrier_eV": {"r²SCAN": 0.36, "PBEsol": 0.4, "RPBE": 0.31}}}], "at_the_boundary": [{"defect": "H on a site", "searched": {"PET-MAD": {"starts": 30, "forms": 18}, "r²SCAN": {"forms": 3}}, "forms": [{"form": "A", "H": {"height_A": 0.0, "neighbours_A": {"Cu": [1.69, 1.74, 1.86, 1.86]}, "next_atom_beyond_those_A": 2.71, "Voronoi_volume_A3": 8.9, "from_the_nearest_Cu_site_A": 0.93, "Bader_charge_e": -0.3}, "over_the_lowest_form_eV": {"r²SCAN": 0.0}}, {"form": "B", "H": {"height_A": 0.62, "neighbours_A": {"Cu": [1.7, 1.75, 1.83, 1.87]}, "next_atom_beyond_those_A": 2.57, "Voronoi_volume_A3": 8.5, "from_the_nearest_Cu_site_A": 1.58, "Bader_charge_e": -0.27}, "over_the_lowest_form_eV": {"r²SCAN": 0.08}}], "lowest_form_over_the_lowest_state_of_H_here_eV": {"r²SCAN": 0.0, "PBEsol": 0.04, "RPBE": 0.01}}, {"defect": "H as an interstitial", "searched": {"PET-MAD": {"starts": 109, "forms": 52, "paths": 795}, "r²SCAN": {"forms": 12, "paths": 8, "further_tops_looked_at": 33}}, "forms": [{"form": "A", "H": {"height_A": 0.77, "neighbours_A": {"Cu": [1.72, 1.73, 1.77, 1.89]}, "next_atom_beyond_those_A": 2.29, "Voronoi_volume_A3": 7.8, "Bader_charge_e": -0.27}, "over_the_lowest_form_eV": {"r²SCAN": 0.0}}, {"form": "B", "H": {"height_A": 1.33, "neighbours_A": {"Cu": [1.71, 1.72, 1.81, 1.82]}, "next_atom_beyond_those_A": 2.66, "Voronoi_volume_A3": 8.3, "Bader_charge_e": -0.29}, "over_the_lowest_form_eV": {"r²SCAN": 0.0}}, {"form": "C", "H": {"height_A": 0.14, "neighbours_A": {"Cu": [1.77, 1.81, 1.82, 1.84, 2.11, 2.11]}, "next_atom_beyond_those_A": 3.1, "Voronoi_volume_A3": 7.2, "Bader_charge_e": -0.28}, "over_the_lowest_form_eV": {"r²SCAN": 0.04}}, {"form": "D", "H": {"height_A": 2.06, "neighbours_A": {"Cu": [1.76, 1.78, 1.81, 1.82, 1.88]}, "next_atom_beyond_those_A": 2.65, "Voronoi_volume_A3": 7.4, "Bader_charge_e": -0.27}, "over_the_lowest_form_eV": {"r²SCAN": 0.06}}, {"form": "E", "H": {"height_A": 0.83, "neighbours_A": {"Cu": [1.72, 1.73, 1.73, 1.75]}, "next_atom_beyond_those_A": 2.25, "Voronoi_volume_A3": 7.6, "Bader_charge_e": -0.27}, "over_the_lowest_form_eV": {"r²SCAN": 0.07}}, {"form": "F", "H": {"height_A": 0.0, "neighbours_A": {"Cu": [1.72, 1.72, 1.74, 1.74]}, "next_atom_beyond_those_A": 2.5, "Voronoi_volume_A3": 7.7, "Bader_charge_e": -0.28}, "over_the_lowest_form_eV": {"r²SCAN": 0.08}}, {"form": "G", "H": {"height_A": 0.97, "neighbours_A": {"Cu": [1.73, 1.82, 1.84, 1.84, 1.98]}, "next_atom_beyond_those_A": 2.56, "Voronoi_volume_A3": 7.6, "Bader_charge_e": -0.26}, "over_the_lowest_form_eV": {"r²SCAN": 0.1}}, {"form": "H", "H": {"height_A": 1.36, "neighbours_A": {"Cu": [1.63, 1.65, 1.66, 1.66]}, "next_atom_beyond_those_A": 2.8, "Voronoi_volume_A3": 7.0, "Bader_charge_e": -0.31}, "over_the_lowest_form_eV": {"r²SCAN": 0.31}}], "lowest_form_over_the_lowest_state_of_H_here_eV": {"r²SCAN": 0.0, "PBEsol": 0.0, "RPBE": 0.0}, "main_hops": [{"hop": 1, "between_forms": ["B", "A"], "atoms_that_move_A": [["H", 1.71]], "H_at_the_top": {"height_A": 1.36, "neighbours_A": {"Cu": [1.68, 1.75, 1.77]}, "next_atom_beyond_those_A": 2.28, "Voronoi_volume_A3": 8.3, "Bader_charge_e": -0.24}, "top_over_its_two_ends_eV": {"r²SCAN": [0.12, 0.13]}, "top_over_the_lowest_form_eV": {"r²SCAN": 0.13}}, {"hop": 2, "between_forms": ["B", "C"], "atoms_that_move_A": [["H", 1.56]], "H_at_the_top": {"height_A": 0.66, "neighbours_A": {"Cu": [1.66, 1.67, 1.68]}, "next_atom_beyond_those_A": 2.41, "Voronoi_volume_A3": 8.9, "Bader_charge_e": -0.27}, "top_over_its_two_ends_eV": {"r²SCAN": [0.13, 0.09]}, "top_over_the_lowest_form_eV": {"r²SCAN": 0.13}}, {"hop": 3, "between_forms": ["G", "A"], "atoms_that_move_A": [["H", 1.39]], "H_at_the_top": {"height_A": 1.07, "neighbours_A": {"Cu": [1.69, 1.74, 1.76]}, "next_atom_beyond_those_A": 2.21, "Voronoi_volume_A3": 8.1, "Bader_charge_e": -0.23}, "top_over_its_two_ends_eV": {"r²SCAN": [0.05, 0.14]}, "top_over_the_lowest_form_eV": {"r²SCAN": 0.14}}, {"hop": 4, "between_forms": ["A", "E"], "atoms_that_move_A": [["H", 1.62]], "H_at_the_top": {"height_A": 1.06, "neighbours_A": {"Cu": [1.67, 1.67, 1.74]}, "next_atom_beyond_those_A": 2.2, "Voronoi_volume_A3": 7.9, "Bader_charge_e": -0.25}, "top_over_its_two_ends_eV": {"r²SCAN": [0.15, 0.08]}, "top_over_the_lowest_form_eV": {"r²SCAN": 0.15}}, {"hop": 5, "between_forms": ["F", "E"], "atoms_that_move_A": [["H", 1.53]], "H_at_the_top": {"height_A": 0.0, "neighbours_A": {"Cu": [1.69, 1.78, 1.79]}, "next_atom_beyond_those_A": 2.1, "Voronoi_volume_A3": 7.7, "Bader_charge_e": -0.24}, "top_over_its_two_ends_eV": {"r²SCAN": [0.11, 0.11]}, "top_over_the_lowest_form_eV": {"r²SCAN": 0.18}}, {"hop": 6, "between_forms": ["C", "H"], "atoms_that_move_A": [["H", 1.59]], "H_at_the_top": {"height_A": 0.92, "neighbours_A": {"Cu": [1.58, 1.59, 1.61]}, "next_atom_beyond_those_A": 2.11, "Voronoi_volume_A3": 7.3, "Bader_charge_e": -0.3}, "top_over_its_two_ends_eV": {"r²SCAN": [0.39, 0.12]}, "top_over_the_lowest_form_eV": {"r²SCAN": 0.43}}, {"hop": 7, "between_forms": ["G", "H"], "atoms_that_move_A": [["H", 2.03]], "H_at_the_top": {"height_A": 1.21, "neighbours_A": {"Cu": [1.63, 1.63, 1.63]}, "next_atom_beyond_those_A": 2.09, "Voronoi_volume_A3": 7.0, "Bader_charge_e": -0.28}, "top_over_its_two_ends_eV": {"r²SCAN": [0.35, 0.14]}, "top_over_the_lowest_form_eV": {"r²SCAN": 0.45}}], "lowest_route_along_[-111]": {"hops_in_a_repeat": 5, "repeat_A": {"[-111]": 6.19, "[2-57]": 0.0}, "highest_hop": 5, "migration_barrier_eV": {"r²SCAN": 0.18, "PBEsol": 0.16, "RPBE": 0.17}}, "lowest_route_along_[2-57]": {"hops_in_a_repeat": 5, "repeat_A": {"[-111]": 2.06, "[2-57]": 5.26}, "highest_hop": 7, "migration_barrier_eV": {"r²SCAN": 0.45, "PBEsol": 0.48, "RPBE": 0.38}}}], "result": {"in the perfect crystal": {"carried_in_r²SCAN_by": "H as an interstitial", "activation_energy_eV": {"r²SCAN": 0.36, "PBEsol": 0.4, "RPBE": 0.31}}, "along [-111]": {"carried_in_r²SCAN_by": "H as an interstitial", "activation_energy_eV": {"r²SCAN": 0.18, "PBEsol": 0.16, "RPBE": 0.17}}, "along [2-57]": {"carried_in_r²SCAN_by": "H as an interstitial", "activation_energy_eV": {"r²SCAN": 0.45, "PBEsol": 0.48, "RPBE": 0.38}}, "segregation_energy_eV_negative_if_bound": {"r²SCAN": -0.2, "PBEsol": -0.18, "RPBE": -0.16}, "easiest_top_over_the_lowest_state_in_the_perfect_crystal_eV": {"r²SCAN": -0.02, "PBEsol": -0.02, "RPBE": 0.01}, "easiest_direction_less_the_perfect_crystal_eV": {"r²SCAN": -0.18, "PBEsol": -0.24, "RPBE": -0.15}, "agreement": "The methods agree on the sign. In r²SCAN, PBEsol and RPBE the activation energy is lower along the boundary. They span 0.09 eV, or 38% of the largest.", "with_the_segregation_energy_counted": {"about": "That difference plus the segregation energy is the change in the activation energy of the flux of H, while it's dilute and in equilibrium with the perfect crystal. A strongly bound one soon fills its sites, and then gains less.", "easiest_direction_less_the_perfect_crystal_eV": {"r²SCAN": -0.38, "PBEsol": -0.42, "RPBE": -0.3}, "agreement": "The methods agree on the sign. In r²SCAN, PBEsol and RPBE that flux has a lower activation energy along the boundary. They span 0.12 eV, or 29% of the largest."}, "log10_rates": {"about": "The common logarithm of (kT/h) exp(−E/kT), per second, with that activation energy as E. The prefactor is assumed, and entropies and correlation are left out, so it may be off by a few powers of ten.", "at_100_C": {"easiest direction": {"r²SCAN": 10.5, "PBEsol": 10.7, "RPBE": 10.6, "spread": 0.2}, "perfect crystal": {"r²SCAN": 8.0, "PBEsol": 7.5, "RPBE": 8.7, "spread": 1.2}}, "at_400_C": {"easiest direction": {"r²SCAN": 11.8, "PBEsol": 11.9, "RPBE": 11.9, "spread": 0.1}, "perfect crystal": {"r²SCAN": 10.5, "PBEsol": 10.2, "RPBE": 10.8, "spread": 0.6}}}}, "structures": {"of": "H as an interstitial, at the boundary, relaxed in r²SCAN", "cell_A": [[8.2576, 5.2632, 0.0], [-2.0644, 10.5264, 0.0], [0.0, 0.0, 24.3957]], "boundary_at_z_A": 12.2, "symbols": "Cu Cu Cu Cu Cu Cu Cu Cu Cu Cu Cu Cu Cu Cu Cu Cu Cu Cu Cu Cu Cu Cu Cu Cu Cu Cu Cu Cu Cu Cu Cu Cu Cu Cu Cu Cu Cu Cu Cu Cu Cu Cu Cu Cu Cu Cu Cu Cu Cu Cu Cu Cu Cu Cu Cu Cu Cu Cu Cu Cu Cu Cu Cu Cu Cu Cu Cu Cu Cu Cu Cu Cu Cu Cu Cu Cu Cu Cu Cu Cu Cu Cu Cu Cu Cu Cu Cu Cu Cu Cu Cu Cu Cu Cu Cu Cu Cu Cu Cu Cu Cu Cu Cu Cu Cu Cu Cu Cu Cu Cu Cu Cu Cu Cu Cu Cu Cu Cu Cu Cu Cu Cu Cu Cu Cu Cu Cu Cu Cu Cu Cu Cu Cu Cu Cu Cu Cu Cu Cu Cu Cu Cu Cu Cu Cu Cu Cu Cu Cu Cu Cu Cu Cu Cu Cu Cu Cu Cu Cu Cu Cu Cu Cu Cu Cu Cu Cu Cu Cu Cu Cu Cu Cu Cu Cu Cu Cu Cu Cu Cu Cu Cu Cu Cu Cu Cu Cu Cu Cu Cu Cu Cu Cu Cu Cu Cu Cu Cu Cu Cu Cu Cu Cu Cu H", "lowest_form_A": [[6.18, 1.46, 0.0], [4.1, 2.84, 0.0], [1.8, 4.2, 0.0], [1.98, 0.0, 0.0], [4.14, 0.5, 1.17], [2.09, 2.03, 1.32], [6.15, 3.35, 1.59], [6.15, 3.35, 22.8], [2.09, 2.03, 23.08], [4.14, 0.5, 23.23], [8.25, 6.72, 0.0], [6.16, 8.1, 0.0], [3.86, 9.46, 0.0], [4.05, 5.27, 0.0], [6.21, 5.77, 1.17], [4.15, 7.3, 1.32], [8.21, 8.61, 1.59], [8.21, 8.61, 22.8], [4.15, 7.3, 23.08], [6.21, 5.77, 23.23], [10.31, 11.99, 0.0], [8.23, 13.37, 0.0], [5.92, 14.73, 0.0], [6.11, 10.53, 0.0], [8.27, 11.03, 1.17], [6.22, 12.56, 1.32], [10.28, 13.88, 1.59], [10.28, 13.88, 22.8], [6.22, 12.56, 23.08], [8.27, 11.03, 23.23], [4.13, 4.7, 2.21], [6.24, 0.9, 2.39], [4.14, 2.33, 2.75], [2.03, 3.75, 3.07], [6.2, 5.15, 3.51], [2.08, 1.33, 3.8], [6.19, 2.73, 4.13], [4.11, 4.13, 4.56], [6.2, 0.3, 4.86], [4.13, 1.72, 5.2], [2.05, 3.13, 5.57], [6.18, 4.54, 5.93], [2.06, 0.71, 6.26], [6.19, 2.12, 6.61], [4.11, 3.53, 6.97], [2.04, 4.94, 7.33], [4.13, 1.11, 7.62], [2.05, 2.52, 8.06], [6.16, 3.91, 8.39], [2.03, 0.1, 8.68], [6.22, 1.5, 9.08], [4.09, 2.93, 9.41], [2.0, 4.35, 9.81], [4.11, 0.54, 9.95], [2.08, 1.91, 10.6], [6.16, 3.21, 10.88], [4.1, 4.74, 11.03], [6.26, 5.26, 12.18], [2.06, 3.8, 12.2], [4.14, 2.46, 12.3], [6.48, 1.05, 12.43], [4.12, 4.78, 13.37], [6.2, 3.29, 13.57], [2.11, 1.92, 13.82], [4.13, 0.56, 14.43], [2.03, 4.37, 14.6], [4.13, 2.94, 14.96], [6.24, 1.52, 15.27], [2.06, 0.12, 15.73], [6.19, 3.94, 16.02], [2.07, 2.54, 16.35], [4.15, 1.13, 16.77], [2.06, 4.96, 17.07], [4.13, 3.55, 17.42], [6.21, 2.13, 17.77], [2.08, 0.73, 18.14], [6.2, 4.55, 18.47], [2.06, 3.14, 18.84], [4.15, 1.73, 19.19], [6.21, 0.31, 19.53], [4.12, 4.14, 19.83], [6.2, 2.74, 20.26], [2.09, 1.34, 20.6], [6.22, 5.16, 20.88], [2.03, 3.76, 21.33], [4.14, 2.34, 21.65], [6.24, 0.9, 22.01], [4.13, 4.71, 22.18], [6.19, 9.96, 2.21], [8.31, 6.16, 2.39], [6.2, 7.6, 2.75], [4.09, 9.02, 3.07], [8.27, 10.41, 3.51], [4.14, 6.6, 3.8], [8.25, 7.99, 4.14], [6.18, 9.39, 4.57], [8.26, 5.56, 4.86], [6.2, 6.98, 5.21], [4.11, 8.39, 5.57], [8.25, 9.8, 5.93], [4.12, 5.97, 6.26], [8.26, 7.38, 6.62], [6.17, 8.79, 6.99], [4.11, 10.2, 7.32], [6.2, 6.38, 7.62], [4.12, 7.77, 8.05], [8.23, 9.17, 8.39], [4.1, 5.36, 8.68], [8.27, 6.75, 9.12], [6.17, 8.17, 9.45], [4.07, 9.59, 9.78], [6.17, 5.8, 9.97], [4.16, 7.16, 10.61], [8.22, 8.48, 10.89], [6.16, 10.01, 11.04], [8.34, 10.52, 12.19], [4.14, 9.05, 12.19], [6.22, 7.68, 12.22], [8.52, 6.32, 12.25], [6.2, 10.03, 13.37], [8.24, 8.51, 13.53], [4.18, 7.18, 13.81], [6.21, 5.84, 14.4], [4.09, 9.64, 14.58], [6.19, 8.2, 14.96], [8.3, 6.78, 15.28], [4.13, 5.38, 15.72], [8.25, 9.2, 16.01], [4.14, 7.81, 16.34], [6.22, 6.4, 16.76], [4.13, 10.23, 17.06], [6.19, 8.81, 17.42], [8.28, 7.4, 17.78], [4.14, 5.99, 18.14], [8.26, 9.82, 18.46], [4.13, 8.41, 18.83], [6.21, 6.99, 19.19], [8.28, 5.58, 19.54], [6.19, 9.41, 19.83], [8.26, 8.0, 20.26], [4.15, 6.61, 20.59], [8.28, 10.42, 20.88], [4.1, 9.03, 21.33], [6.21, 7.6, 21.64], [8.31, 6.17, 22.01], [6.2, 9.97, 22.18], [8.26, 15.22, 2.21], [10.37, 11.42, 2.39], [8.27, 12.86, 2.75], [6.16, 14.28, 3.07], [10.33, 15.67, 3.51], [6.21, 11.86, 3.8], [10.32, 13.25, 4.13], [8.24, 14.66, 4.56], [10.33, 10.83, 4.86], [8.26, 12.24, 5.21], [6.18, 13.66, 5.57], [10.31, 15.06, 5.93], [6.19, 11.24, 6.26], [10.32, 12.64, 6.62], [8.24, 14.06, 6.98], [6.17, 15.47, 7.33], [8.26, 11.64, 7.63], [6.19, 13.05, 8.06], [10.29, 14.43, 8.39], [6.16, 10.62, 8.69], [10.34, 12.02, 9.12], [8.23, 13.44, 9.45], [6.12, 14.87, 9.81], [8.24, 11.07, 9.98], [6.22, 12.42, 10.62], [10.29, 13.74, 10.88], [8.22, 15.28, 11.03], [10.39, 15.78, 12.2], [6.2, 14.33, 12.21], [8.29, 12.95, 12.21], [10.59, 11.59, 12.24], [8.25, 15.29, 13.37], [10.3, 13.77, 13.52], [6.27, 12.46, 13.83], [8.28, 11.1, 14.4], [6.17, 14.91, 14.61], [8.27, 13.46, 14.97], [10.38, 12.04, 15.27], [6.19, 10.65, 15.72], [10.32, 14.46, 16.01], [6.2, 13.07, 16.35], [8.28, 11.66, 16.76], [6.19, 15.49, 17.08], [8.26, 14.07, 17.42], [10.34, 12.66, 17.77], [6.2, 11.25, 18.14], [10.33, 15.08, 18.47], [6.19, 13.67, 18.84], [8.28, 12.26, 19.19], [10.34, 10.84, 19.54], [8.25, 14.67, 19.84], [10.33, 13.26, 20.26], [6.22, 11.87, 20.6], [10.34, 15.68, 20.88], [6.16, 14.29, 21.33], [8.27, 12.87, 21.64], [10.38, 11.43, 22.0], [8.26, 15.23, 22.18], [5.04, 1.28, 11.42]], "top_of_the_easiest_route_A": [[6.18, 1.46, 0.0], [4.1, 2.84, 0.0], [1.8, 4.2, 0.0], [1.98, 0.0, 0.0], [4.14, 0.5, 1.17], [2.09, 2.03, 1.32], [6.15, 3.35, 1.59], [6.15, 3.35, 22.8], [2.09, 2.03, 23.08], [4.14, 0.5, 23.23], [8.25, 6.72, 0.0], [6.16, 8.1, 0.0], [3.86, 9.46, 0.0], [4.05, 5.27, 0.0], [6.21, 5.77, 1.17], [4.15, 7.3, 1.32], [8.21, 8.61, 1.59], [8.21, 8.61, 22.8], [4.15, 7.3, 23.08], [6.21, 5.77, 23.23], [10.31, 11.99, 0.0], [8.23, 13.37, 0.0], [5.92, 14.73, 0.0], [6.11, 10.53, 0.0], [8.27, 11.03, 1.17], [6.22, 12.56, 1.32], [10.28, 13.88, 1.59], [10.28, 13.88, 22.8], [6.22, 12.56, 23.08], [8.27, 11.03, 23.23], [4.13, 4.7, 2.21], [6.24, 0.9, 2.39], [4.14, 2.34, 2.75], [2.03, 3.76, 3.07], [6.21, 5.15, 3.51], [2.08, 1.34, 3.8], [6.19, 2.73, 4.14], [4.12, 4.14, 4.56], [6.21, 0.31, 4.86], [4.14, 1.73, 5.21], [2.06, 3.14, 5.57], [6.19, 4.55, 5.93], [2.07, 0.72, 6.26], [6.2, 2.13, 6.62], [4.12, 3.54, 6.98], [2.06, 4.96, 7.33], [4.14, 1.13, 7.62], [2.07, 2.53, 8.06], [6.18, 3.93, 8.39], [2.05, 0.11, 8.68], [6.23, 1.51, 9.12], [4.12, 2.93, 9.43], [2.02, 4.36, 9.8], [4.14, 0.54, 9.97], [2.1, 1.91, 10.58], [6.17, 3.24, 10.86], [4.11, 4.77, 11.03], [6.24, 5.25, 12.21], [2.06, 3.82, 12.2], [4.19, 2.46, 12.18], [6.47, 1.07, 12.16], [4.1, 4.76, 13.37], [6.16, 3.22, 13.52], [2.09, 1.9, 13.81], [4.13, 0.53, 14.44], [2.0, 4.35, 14.59], [4.11, 2.92, 14.96], [6.22, 1.5, 15.27], [2.04, 0.1, 15.72], [6.17, 3.92, 16.0], [2.06, 2.52, 16.33], [4.13, 1.12, 16.77], [2.05, 4.95, 17.06], [4.11, 3.54, 17.42], [6.2, 2.12, 17.77], [2.06, 0.71, 18.14], [6.18, 4.54, 18.46], [2.05, 3.13, 18.82], [4.14, 1.72, 19.19], [6.2, 0.3, 19.53], [4.11, 4.14, 19.83], [6.19, 2.73, 20.26], [2.08, 1.34, 20.59], [6.21, 5.15, 20.88], [2.03, 3.76, 21.32], [4.14, 2.34, 21.64], [6.24, 0.9, 22.01], [4.13, 4.7, 22.18], [6.2, 9.97, 2.21], [8.31, 6.17, 2.39], [6.21, 7.6, 2.75], [4.1, 9.02, 3.07], [8.28, 10.42, 3.51], [4.15, 6.6, 3.8], [8.26, 8.0, 4.14], [6.18, 9.4, 4.56], [8.27, 5.57, 4.86], [6.21, 6.99, 5.21], [4.12, 8.4, 5.57], [8.26, 9.81, 5.93], [4.14, 5.98, 6.26], [8.27, 7.39, 6.62], [6.18, 8.8, 6.98], [4.12, 10.22, 7.33], [6.21, 6.39, 7.63], [4.13, 7.8, 8.05], [8.24, 9.19, 8.39], [4.12, 5.38, 8.68], [8.3, 6.77, 9.12], [6.18, 8.19, 9.44], [4.09, 9.62, 9.8], [6.2, 5.83, 9.99], [4.17, 7.19, 10.6], [8.22, 8.5, 10.87], [6.18, 10.03, 11.03], [8.33, 10.52, 12.2], [4.13, 9.08, 12.2], [6.2, 7.69, 12.19], [8.47, 6.32, 12.16], [6.17, 10.02, 13.37], [8.21, 8.48, 13.51], [4.16, 7.18, 13.78], [6.18, 5.82, 14.42], [4.07, 9.62, 14.6], [6.17, 8.19, 14.96], [8.29, 6.76, 15.27], [4.1, 5.37, 15.72], [8.23, 9.18, 16.0], [4.12, 7.79, 16.34], [6.2, 6.38, 16.77], [4.11, 10.21, 17.07], [6.18, 8.8, 17.41], [8.26, 7.38, 17.77], [4.13, 5.98, 18.14], [8.25, 9.8, 18.46], [4.12, 8.4, 18.83], [6.2, 6.98, 19.18], [8.27, 5.57, 19.54], [6.18, 9.4, 19.83], [8.26, 7.99, 20.26], [4.15, 6.6, 20.59], [8.27, 10.41, 20.88], [4.09, 9.02, 21.32], [6.2, 7.6, 21.64], [8.31, 6.16, 22.01], [6.19, 9.96, 22.18], [8.26, 15.23, 2.21], [10.37, 11.43, 2.39], [8.27, 12.87, 2.75], [6.16, 14.29, 3.07], [10.34, 15.68, 3.51], [6.21, 11.87, 3.8], [10.32, 13.26, 4.14], [8.25, 14.66, 4.56], [10.34, 10.83, 4.86], [8.27, 12.25, 5.21], [6.18, 13.66, 5.57], [10.32, 15.07, 5.93], [6.2, 11.25, 6.26], [10.33, 12.65, 6.62], [8.25, 14.06, 6.98], [6.18, 15.48, 7.33], [8.27, 11.65, 7.63], [6.2, 13.06, 8.05], [10.31, 14.44, 8.38], [6.18, 10.64, 8.68], [10.36, 12.03, 9.13], [8.25, 13.45, 9.43], [6.14, 14.89, 9.8], [8.26, 11.09, 9.99], [6.24, 12.44, 10.59], [10.29, 13.77, 10.88], [8.23, 15.26, 11.02], [10.39, 15.8, 12.21], [6.19, 14.32, 12.2], [8.28, 12.94, 12.19], [10.58, 11.59, 12.17], [8.22, 15.25, 13.37], [10.29, 13.76, 13.52], [6.23, 12.43, 13.79], [8.25, 11.08, 14.42], [6.13, 14.88, 14.59], [8.24, 13.44, 14.97], [10.35, 12.02, 15.27], [6.17, 10.64, 15.72], [10.3, 14.44, 16.01], [6.18, 13.06, 16.34], [8.26, 11.64, 16.77], [6.17, 15.48, 17.07], [8.24, 14.06, 17.42], [10.33, 12.64, 17.77], [6.19, 11.24, 18.14], [10.31, 15.06, 18.46], [6.18, 13.66, 18.83], [8.27, 12.24, 19.18], [10.33, 10.83, 19.53], [8.24, 14.66, 19.84], [10.32, 13.25, 20.26], [6.21, 11.86, 20.59], [10.34, 15.67, 20.88], [6.16, 14.28, 21.33], [8.27, 12.86, 21.64], [10.37, 11.43, 22.01], [8.26, 15.23, 22.18], [2.76, 1.55, 12.2]]}, "run_times": ["search for forms and paths on the learned potential PET-MAD, 13 runs (108 to 205 atoms): 2 to 968 s each on 8 vCPUs (AMD EPYC, AMD EPYC 9755, Intel Xeon).", "search for forms and paths on the learned potential PET-MAD (205 atoms): 14,279 s on 16 vCPUs (AMD EPYC 9755).", "force constants on the learned potential PET-MAD, from which DFT's optimiser starts, 12 runs (204 to 205 atoms): 78 to 331 s each on 8 vCPUs (AMD EPYC 9755).", "r²SCAN relaxations of forms, paths and saddles in the DFT code, 16 runs (204 to 205 atoms): 19 to 118 s each on one H100.", "r²SCAN single point, with a search for lower electronic states, in the DFT code, 18 runs (108 to 205 atoms): 42 to 69 s each on one H100.", "PBEsol stresses of the perfect crystal, for its lattice, in the DFT code (1 atoms): 4 s on 16 vCPUs (AMD EPYC).", "PBEsol single point, with a search for lower electronic states, in the DFT code, 10 runs (108 to 205 atoms): 22 to 41 s each on one H100.", "RPBE stresses of the perfect crystal, for its lattice, in the DFT code (1 atoms): 5 s on 16 vCPUs (AMD EPYC).", "RPBE single point, with a search for lower electronic states, in the DFT code, 10 runs (108 to 205 atoms): 26 to 41 s each on one H100.", "r²SCAN single point, with a search for lower electronic states, in the DFT code (204 atoms): 1,043 s on 32 vCPUs (Intel Xeon).", "r²SCAN relaxations of forms, paths and saddles in the DFT code, 4 runs (108 to 109 atoms): 180 to 434 s each on 8 vCPUs (AMD EPYC, AMD EPYC 9755).", "r²SCAN single point, with a search for lower electronic states, in the DFT code, 4 runs (108 to 109 atoms): 494 to 592 s each on 16 vCPUs (AMD EPYC).", "PBEsol single point, with a search for lower electronic states, in the DFT code, 2 runs (109 atoms): 425 to 431 s each on 16 vCPUs (AMD EPYC 9755).", "RPBE single point, with a search for lower electronic states, in the DFT code, 2 runs (109 atoms): 459 to 917 s each on 16 vCPUs (Intel Xeon 6975P-C, Intel Xeon Platinum 8375C)."]}